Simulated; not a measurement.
{"formula": "NaSrP", "space_group": "P-62m", "property": "dielectric response", "method": {"name": "r²SCAN perturbation theory for the field, and r²SCAN+rVV10 finite displacements for the vibrations, at 0 K", "program": "dft", "known_error": "In our tests against measurements, in r²SCAN, electronic permittivities of main-group and closed-shell compounds were typically 4% too high (65 crystals), and static ones under 20 were 4% off (85, mostly measured at room temperature)."}, "notes": ["The indices and the reflectance, at normal incidence, hold well below the gap and above the vibrations, and the polarisability is by Clausius and Mossotti's relation. A single permittivity is a mean over directions, and the single index and the reflectance follow from the mean electronic permittivity. The principal indices are listed lowest first, and the birefringence is their spread.", "Tensors have x along a and y in the plane of a and b, and a Born tensor is that of the atom at its site's listed position, with a row for each direction of the field. An element's sites are numbered in the structure's order.", "The listed frequencies are harmonic, at Γ and transverse, with each degenerate set given once. Stability away from Γ wasn't calculated.", "The static permittivity is for a cell that keeps its shape, so it leaves out any part from a piezoelectric strain.", "The remaining notes are on the crystal's structure and ground state.", "The gap in r²SCAN+rVV10 is typically 20 to 30% too narrow, by our tests."], "structure": {"cell": {"a": 7.631, "c": 4.47}, "sites": [["Na", "3f", 0.2417, 0, 0], ["Sr", "3g", 0.5848, 0, 0.5], ["P", "1b", 0, 0, 0.5], ["P", "2c", "1/3", "2/3", 0]], "relaxed_in": "r²SCAN+rVV10", "starting_structure": "a calculated one from the Materials Project"}, "values": {"static_permittivity": 15.3, "electronic_permittivity": 6.7, "ionic_permittivity": 8.64, "refractive_index": 2.59, "principal_refractive_indices": [2.582, 2.593, 2.593], "birefringence": 0.011, "reflectance_below_the_gap": 0.196, "electronic_polarisability_Å3_per_formula_unit": 11.8, "static_permittivity_tensor": [[15.1, 0, 0], [0, 15.1, 0], [0, 0, 15.7]], "electronic_permittivity_tensor": [[6.72, 0, 0], [0, 6.72, 0], [0, 0, 6.67]], "born_charges_e": [{"site": "Na", "mean": 0.92, "tensor": [[1.02, 0, 0], [0, 0.92, 0], [0, 0, 0.82]]}, {"site": "Sr", "mean": 2.21, "tensor": [[2.03, 0, 0], [0, 2.24, 0], [0, 0, 2.38]]}, {"site": "P1", "mean": -2.97, "tensor": [[-3.27, 0, 0], [0, -3.27, 0], [0, 0, -2.37]]}, {"site": "P2", "mean": -3.22, "tensor": [[-3.02, 0.12, 0], [-0.12, -3.02, 0], [0, 0, -3.62]]}], "infrared_active_frequencies_cm-1": [111, 143, 154, 168, 190, 198, 210, 231, 252], "permittivity_that_each_adds": [0.21, 2.23, 0.05, 2.71, 0.0, 2.28, 0.89, 0.01, 0.27], "other_optical_frequencies_cm-1": [93, 93, 125, 170, 186, 187, 228], "highest_polar_longitudinal_frequency_cm-1": 291}, "ground_state": {"method": "r²SCAN+rVV10", "program": "dft", "energy_above_hull_meV_per_atom": 0, "magnetic_order": "none"}, "notes_on_the_results": {"notes": ["Of the 8.64 that the ions add to the mean permittivity, 2.71 comes from the vibration at 168 cm⁻¹ (kinetic energy 83% P and 17% Sr), 2.28 from that at 198 cm⁻¹ (74% P and 23% Na) and 2.23 from that at 143 cm⁻¹ (47% Sr, 31% P and 22% Na). The lowest vibration that adds 0.1 or more is at 111 cm⁻¹ (84% Sr and 14% Na), and adds 0.21. The polar vibrations' mean frequency, weighted by what each adds and taken over inverse squares, is 168 cm⁻¹.", "The lowest optical vibration's kinetic energy is 100% Sr, and the highest one's 56% P and 43% Na."]}, "run_times": {"this_property": ["r²SCAN+rVV10 finite-difference Γ-point phonons with their ground state (9 atoms, 96 k-points): 44 s on 16 vCPUs (AMD EPYC).", "r²SCAN DFPT permittivity and Born charges with their ground state (9 atoms, 96 k-points, 225-point k-mesh for the density and further k-points of its own for the field's response): 23 s on 16 vCPUs (AMD EPYC).", "Together these used 18 vCPU-minutes."]}}